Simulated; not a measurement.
{"formula": "MgSe", "space_group": "P6_3mc", "property": "Raman spectrum", "method": {"name": "harmonic modes at Γ, from force constants by displacements in r²SCAN+rVV10, and Born charges and Raman tensors by perturbation theory in r²SCAN, with Placzek's formula for a powder's areas at 532 nm and 300 K, off resonance", "program": "The DFT code, with our own scripts for the modes, their symmetries and their areas", "known_error": "In our tests on 40 insulators, half of 110 measured Raman lines were met within 1.4%, and nine in ten within 7%; the line of largest area was the one that is measured strongest in 8 of 10 crystals (whose spectra we took from memory), and no efficiency was set against a measured one."}, "notes": ["Strongest means of largest area. Widths aren't calculated, and a narrow line may stand taller.", "Stability away from Γ wasn't calculated.", "The remaining notes are on the crystal's structure and ground state.", "A real form can lie above another if it is made at high pressure or temperature. DFT can also misrank two forms, as r²SCAN puts rutile above anatase, and hcp Co above bcc.", "The gap in r²SCAN+rVV10 is typically 20 to 30% too narrow, by our tests."], "structure": {"cell": {"a": 4.208, "c": 6.791}, "sites": [["Mg", "2b", "1/3", "2/3", 0], ["Se", "2b", "1/3", "2/3", 0.3787]], "relaxed_in": "r²SCAN+rVV10", "starting_structure": "a calculated one from the Materials Project"}, "values": {"lines_allowed_by_symmetry": 4, "strongest_line_cm-1": 268, "strongest_line_percent_of_area": 48, "strongest_line_efficiency_1e-9_per_cm_per_sr": 22, "total_efficiency_1e-9_per_cm_per_sr": 45, "lines": [{"frequency_cm-1": 58, "symmetry": "E2", "area_percent_of_strongest": 12, "kinetic_energy_and_motion": "Se 77%, Mg 23%"}, {"frequency_cm-1": 268, "symmetry": "A1", "area_percent_of_strongest": 100, "kinetic_energy_and_motion": "Mg 76%, Se 24%; stretches Mg–Se"}, {"frequency_cm-1": 274, "symmetry": "E2", "area_percent_of_strongest": 52, "kinetic_energy_and_motion": "Mg 77%, Se 23%; stretches Mg–Se"}, {"frequency_cm-1": 279, "symmetry": "E1", "area_percent_of_strongest": 46, "kinetic_energy_and_motion": "Mg 76%, Se 24%; stretches Mg–Se"}], "optical_modes_by_where_symmetry_allows_them": {"Raman": "2E2", "Raman and infrared": "A1 + E1", "neither Raman nor infrared": "2B1"}, "mean_electronic_permittivity": 4.24}, "measured": ["Measured on MgSe (rock-salt, Fm-3m): electronic permittivity 5.95."], "ground_state": {"method": "r²SCAN+rVV10", "program": "dft", "energy_above_hull_meV_per_atom": 19, "magnetic_order": "none"}, "notes_on_the_results": {"notes": ["Polar modes are given at their transverse frequencies, with only the Raman area that is scattered near those. Their longitudinal and oblique waves scatter at other frequencies, up to 347 cm⁻¹, and are left out of the lines, the total and the shares.", "The remaining notes are on the crystal's structure and ground state.", "The crystal lies 19 meV per atom above another structure of this formula, a measured one (COD 9008673) in space group Fm-3m."]}, "run_times": {"this_property": ["r²SCAN+rVV10 finite-difference Γ-point phonons with their ground state (4 atoms, 144 k-points): 52 s on 4 vCPUs (AMD EPYC).", "r²SCAN DFPT permittivity and Born charges with their ground state (4 atoms, 144 k-points, 144-point k-mesh for the field's response in a reduced basis): 90 s on 4 vCPUs (Intel Xeon).", "r²SCAN DFPT Raman tensors and χ⁽²⁾ with their ground state, 2 runs (4 atoms, 48 k-points, 600-point k-mesh for the field's response in a reduced basis): 2.2 to 5.3 min each on 16 vCPUs.", "Together these used 2.2 vCPU-hours."]}}